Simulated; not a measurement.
{"formula": "Y2O3", "space_group": "C2/m", "property": "point defect", "of": {"defect": "Ca on Y's site", "site": ["Y", "4i", 0.1906, 0, 0.137]}, "method": {"name": "HSE06 supercell at one k-point, with the atoms held where r²SCAN left them after a search in PBEsol, and corrected for its size", "program": "VASP 6.6.1, with our DFT code for the band gap and the permittivities, and pydefect 0.10.1 for the correction", "known_error": "Only two deep acceptors' levels were checked, which were 0.06 and 0.13 eV deeper than measured; it binds localised holes less deeply than our study in r²SCAN, by up to 2 eV in the widest gaps."}, "notes": ["This Ca has no valence electron left to give once the defect's charge is −1, so at +1 the further holes are on the host's atoms, some of which may have formed a new bond. Only the nearest neighbours are listed, so longer bonds may be left out.", "The remaining notes are on the crystal's structure and ground state.", "A real form can lie above another if it is made at high pressure or temperature. DFT can also misrank two forms, as r²SCAN puts rutile above anatase, and hcp Co above bcc.", "The gap in r²SCAN is typically 20 to 30% too narrow, by our tests."], "caution": "Some of these results are doubtful; see the notes after them.", "values": {"host_band_gap_eV": 5.61, "stable_charges": null, "transition_levels": [{"charges": "+1/-1", "above_valence_band_eV": null, "below_conduction_band_eV": null}]}, "structure": {"cell": {"a": 13.947, "b": 3.489, "c": 8.613, "beta": 100.2}, "sites": [["Y", "4i", 0.1353, 0, 0.4875], ["Y", "4i", 0.1906, 0, 0.137], ["Y", "4i", 0.4671, 0, 0.1866], ["O", "2a", 0, 0, 0], ["O", "4i", 0.0291, 0, 0.6569], ["O", "4i", 0.2934, 0, 0.3767], ["O", "4i", 0.3254, 0, 0.0302], ["O", "4i", 0.3724, 0, 0.7177]], "relaxed_in": "r²SCAN", "starting_structure": "a calculated one from the Materials Project"}, "ground_state": {"method": "r²SCAN", "program": "our DFT code", "energy_above_hull_meV_per_atom": 34, "magnetic_order": "none"}, "notes_on_the_results": {"notes": ["Charges from +3 to −1 were calculated, in a supercell of 75 atoms whose images lie 10.2 Å apart. There, at one mean-value k-point, away from Γ, VASP relaxed 14 defect structures with PBEsol, and then, with r²SCAN, the best at each charge that the defect held. A relaxation stops, often at its first step in the second functional, once it is predicted to gain under 4 meV more in the first or 8 meV in the second, and that gain is counted. One that runs out of steps may have up to 50 meV left. The size correction (after Kumagai and Oba) uses a static permittivity of 17 to 26 by axis. Of three sites it is on the one that is lowest at a charge of −1, by 0.02 and 0.05 eV in PBEsol. Its other charges were started only there, and on another site its levels may differ.", "VASP then ran HSE06 on three of the defect's structures and on the perfect cell, with the atoms held. Those are the states that were stable in r²SCAN or might become so, and the hybrid hasn't tested any other charge. The valence-band top is the perfect cell's highest level, moved by r²SCAN's step from its k-point to the true top, and the gap of 5.6 eV is HSE06's by our DFT code.", "As the Fermi level rises through the gap, the defect's charge seems to go from +1 to −1. (+1/−1) isn't settled: at a charge of 0, the study in r²SCAN, with self-interaction taken out, traps its hole, and the hybrid binds it less than that study does, and by under 0.6 eV if at all, on a structure from that study. Whatever that state's energy, the charges +1 and −1 cross 0.55 eV above the valence-band top and 5.06 eV below the conduction-band bottom, so the acceptor level is at least that deep. The charge of +1 may not be stable at all, since the state at a charge of 0 may lie lower.", "Counting from the valence-band top, the study from r²SCAN's energies, in the same gap, has (+1/0) unsettled at 0.16 eV; (0/−1) at 0.84 eV. That study's energy at a charge of 0 isn't plain r²SCAN's, whose self-interaction tends to spread a carrier. The trapped hole's energy is taken from its orbital, as calculated in the same structure without that carrier.", "At a charge of −1, it has 7 O at 2.28 to 2.85 Å, where Y had 7 O at 2.23 to 2.71 Å. At a charge of +1, it has 7 O at 2.25 to 2.62 Å, where Y had 7 O at 2.23 to 2.71 Å, and lies 0.3 Å off the site.", "At a charge of +1, HSE06 leaves a force of 1.0 eV/Å, net of any in the perfect cell, on an atom, so that state might gain up to some tenths of an eV by relaxing. With self-interaction taken out, the study in r²SCAN traps a hole 0.84 eV from the valence-band top, at a charge of 0. Methods can differ by half an eV or more on such a carrier, even on one structure.", "These further numbers aren't settled. A state at a charge of 0 isn't counted, since a carrier is bound less than in r²SCAN with its self-interaction taken out. If it is counted, then by HSE06's own states, at +1, 0 and −1, the metastable (0/−1) lies 0.47 eV above the valence-band top.", "HSE06 often makes so wide a gap too narrow, by a few tenths of an eV or, in the widest, by over 2 eV, so levels may lie further from one edge or both than is given, and one just inside the true gap may be missed.", "The remaining notes are on the crystal's structure and ground state.", "The crystal lies 34 meV per atom above another structure of this formula, a measured one (COD 1513300) in space group Ia-3."]}, "run_times": {"this_property": ["Our DFT code, r²SCAN single point (15 atoms, 60 k-points): 8 s on 4 vCPUs (AMD EPYC).", "Our DFT code, HSE06 single point with band energies (15 atoms, 36 k-points, bands at 3 k-points): 51 s on 16 vCPUs (AMD EPYC).", "Our DFT code, r²SCAN single point with band energies (15 atoms, 108 k-points, bands at 4 k-points): 9 s on 4 vCPUs (AMD EPYC).", "Our DFT code, r²SCAN DFPT Γ-point phonons, permittivity and Born charges with their ground state (15 atoms, 60 k-points, further k-points of its own for the field's response): 31 s on 16 vCPUs (Intel Xeon).", "pydefect, finite-size charge corrections, 25 runs: 2 to 4 s each on 4 vCPUs, summing to 61 s.", "Its runs, timed or not, include those on the perfect crystal, and the semilocal search for the defect's structures."]}}